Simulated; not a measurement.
{"formula": "NaCuHfSeS2", "space_group": "Cmcm", "property": "refractive index and optical absorption", "method": {"name": "r²SCAN by independent particles, moved to HSE06's gap, without excitons, local fields, phonons or spin–orbit coupling", "program": "dft", "known_error": "In our tests on 54 crystals with direct gaps over 1.2 eV, it missed the refractive index measured below the gap by 3% on average, while Abbe numbers were about a quarter too high, and absorption near the edge was often only half the measured."}, "notes": ["The onsets share the error of HSE06's gap. In our tests on nine compounds of Cu with an early transition metal, HSE06 was usually too wide, by 0.3 eV on average, and in two such oxides of Ag it was within 0.25.", "Coordinates of k are in the reciprocal axes of the conventional cell.", "The remaining notes are on the crystal's structure and ground state.", "r²SCAN puts Cu's and Ag's filled d levels too high, so such a compound's gap is typically 0.6 to 1.1 eV too narrow, and can close."], "caution": "Some of these results are doubtful; see the notes after them.", "structure": {"cell": {"a": 3.708, "b": 13.262, "c": 9.959}, "sites": [["Na", "4c", 0, 0.2347, 0.25], ["Cu", "4c", 0, 0.5302, 0.25], ["Hf", "4a", 0, 0, 0], ["Se", "4c", 0, 0.9125, 0.25], ["S", "8f", 0, 0.3748, 0.5613]], "relaxed_in": "r²SCAN", "starting_structure": "a calculated one from the Open Quantum Materials Database"}, "values": {"refractive_index_at_long_wavelengths": 2.72, "electronic_permittivity": 7.42, "refractive_index_at_589_nm": 3.05, "refractive_index_at_589_nm_by_polarisation": {"along a": 2.97, "along b": 2.8, "along c": 3.36}, "birefringence_at_long_wavelengths": 0.437, "birefringence_at_589_nm": 0.566, "abbe_number": null, "onset_of_direct_absorption_at_1_per_μm_eV": 1.28, "onset_above_band_gap_eV": 0.05, "onset_of_direct_absorption_at_10_per_μm_eV": 2.83, "direct_absorption_at_589_nm_per_μm": 2.0, "efficiency_of_an_ideal_solar_cell_0.5_μm_thick_by_direct_absorption_percent": 26.7}, "ground_state": {"method": "r²SCAN", "program": "dft", "energy_above_hull_meV_per_atom": 16, "magnetic_order": "none"}, "notes_on_the_results": {"notes": ["Every transition is moved up by 0.54 eV, which makes the least direct gap 1.24 eV, as in HSE06. That is also its band gap.", "The transition across r²SCAN's least direct gap, at the zone-boundary point k = (0, 1, 0), is weak: its Kane energy 2|p|²/m is 0.23 eV, as a mean over polarisations (0.69 along a, 0.00 along b and 0.00 along c). The first transition at that point whose mean Kane energy is 1 eV or more lies 1.65 eV higher.", "Some polarisation reaches 1 per μm at 1.24 eV, and each has done so by 2.46 eV. But they don't all reach it at once until 2.62 eV. By axis, it is first reached at 1.24 eV along a, 2.06 eV along b and 2.45 eV along c.", "Up to 8 eV, the mean ε₂, smoothed by 0.1 eV, has peaks of 0.57 at 1.4 eV, 11 at 3.6 eV and 7.5 at 6.7 eV.", "Light of 589 nm lies above the direct gap, so the index there is the real part of a complex one, which we haven't tested and which can change fast with the wavelength. The mean index rises by 0.4263 from 656 to 486 nm, for an Abbe number of 4.8, which doesn't count, since the crystal absorbs at or near those wavelengths.", "Sunlight (AM1.5G) offers 38.2 mA/cm² above the band gap of 1.24 eV, of which a film 500 nm thick on a mirror, with no reflection at its front, absorbs 31.0. With only the radiative loss of a perfect absorber with that gap, a film's efficiency would be 26.7%."]}, "run_times": {"this_property": ["HSE06 single point with band energies (12 atoms, 80 k-points, bands at 1 k-point): 39 s on 16 vCPUs (Intel Xeon).", "r²SCAN single point with independent-particle optics (12 atoms, 144 k-points, 140 bands, k·p interpolation between the k-points): 3.0 min on 4 vCPUs (Intel Xeon).", "r²SCAN single point with independent-particle optics (12 atoms, 144 k-points, 1 k-point for the optics, 28 empty bands): 35 s on 4 vCPUs (Intel Xeon).", "Together these used 25 vCPU-minutes."]}}